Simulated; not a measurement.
{"formula": "InGaAl2O6", "space_group": "C2/c", "property": "lattice thermal conductivity", "of": {"temperature_K": 300}, "method": {"name": "the phonons' Boltzmann equation with three-phonon, four-phonon and isotope scattering, and wave-like tunnelling between branches, on forces from r²SCAN", "program": "The DFT code, phono3py 4.13 and FourPhonon 1.3, with our own scripts for the force constants", "known_error": "In our test of r²SCAN near 300 K on 44 crystals that are bonded in three dimensions, it lay typically 13% above single crystals' measured values and 50% above polycrystals', and one in ten was off by a factor of 2."}, "notes": ["The crystal is taken as perfectly ordered, and any mixing of its elements on one kind of site, as in a solid solution, would usually lower the conductivity, and greatly if their masses differ widely.", "The conductivity is a mean over directions, for the perfect lattice as it is at 0 K, whether or not that survives to this temperature.", "The force constants were fitted to the forces in 70 randomly displaced supercells, with Born charges found by perturbation theory with r²SCAN.", "The strongest bonds set the cubic forces' share, which says little of a loosely held atom.", "The carriers' medians are weighted by the heat that each mode carries, and that of the free path needn't be the product of the other two. These medians follow whichever modes still carry the heat, so more scattering can raise them.", "Branches are counted from the lowest at each wavevector.", "The phonons' mesh has 350 wavevectors, and a listed mode's share of the heat is that of all its equivalent wavevectors together. The modes nearest Γ also stand for the longer waves that the mesh misses, so their shares, and those of the lowest frequencies, depend on the mesh.", "Tunnelling between branches is in the conductivity, and is left out of the shares of the heat and of the medians.", "The grains' walls are taken to scatter every phonon. The values by axis within one grain have the bulk crystal's tunnelling.", "Wavevectors q are in the reciprocal axes of the conventional cell.", "The remaining notes are on the crystal's structure and ground state.", "The gap of an oxide of Zn, Cd, In or tetravalent Sn in r²SCAN is often half the real one."], "values": {"conductivity_W_per_m_K": 6.2, "conductivity_by_axis_W_per_m_K": {"a": 5.8, "b": 5.1, "c": 7.5}, "principal_conductivities_W_per_m_K": [5.1, 5.8, 7.7], "isotopically_pure_conductivity_W_per_m_K": 6.2, "conductivity_in_100_nm_grains_W_per_m_K": 4.0, "conductivity_by_axis_within_one_100_nm_grain_W_per_m_K": {"a": 3.9, "b": 2.9, "c": 5.3}, "frequency_below_which_heat_is_carried_in_100_nm_grains_cm-1": {"50%": 90, "90%": 343}, "percent_of_heat_by_the_lowest_three_branches_in_100_nm_grains": 45, "lattice_thermal_diffusivity_mm2_per_s": 2.5, "isochoric_heat_capacity_MJ_per_m3_K": 2.51, "heat_carriers": {"median_free_path_nm": 48, "median_speed_km_per_s": 3.6, "median_lifetime_ps": 13, "percent_of_heat_capacity_that_carries_half_the_heat": 0.49}, "frequency_below_which_heat_is_carried_cm-1": {"50%": 65, "90%": 219}, "percent_of_heat_by_frequency_cm-1": {"0 to 50": 38, "50 to 100": 35, "100 to 150": 11, "150 to 200": 5, "200 to 250": 3, "250 to 300": 1, "300 to 350": 1, "350 to 400": 1, "over 400": 5}, "percent_of_heat_by_branch": {"1": 16, "2": 29, "3": 14, "4": 14, "5": 5, "6": 2, "7 to 60": 20}, "modes_that_carry_the_most_heat": [{"branch": 2, "at": "q = (0, 1/5, 0)", "equivalent_wavevectors": 2, "frequency_cm-1": 28, "speed_km_per_s": 4.2, "lifetime_ps": 140, "percent_of_heat": 6.3}, {"branch": 2, "at": "q = (0, 0, 1/7)", "equivalent_wavevectors": 2, "frequency_cm-1": 37, "speed_km_per_s": 3.9, "lifetime_ps": 91, "percent_of_heat": 5.0}, {"branch": 2, "at": "q = (1/5, 0, 0)", "equivalent_wavevectors": 2, "frequency_cm-1": 36, "speed_km_per_s": 4.1, "lifetime_ps": 61, "percent_of_heat": 3.5}, {"branch": 2, "at": "q = (0, 1/5, 1/7)", "equivalent_wavevectors": 4, "frequency_cm-1": 44, "speed_km_per_s": 4.2, "lifetime_ps": 28, "percent_of_heat": 2.8}, {"branch": 4, "at": "q = (1/5, 1/5, 0)", "equivalent_wavevectors": 4, "frequency_cm-1": 70, "speed_km_per_s": 5.9, "lifetime_ps": 14, "percent_of_heat": 2.7}, {"branch": 1, "at": "q = (1/5, 0, 0)", "equivalent_wavevectors": 2, "frequency_cm-1": 33, "speed_km_per_s": 4.1, "lifetime_ps": 46, "percent_of_heat": 2.6}, {"branch": 4, "at": "q = (0, 0, 1/7)", "equivalent_wavevectors": 2, "frequency_cm-1": 63, "speed_km_per_s": 6.6, "lifetime_ps": 16, "percent_of_heat": 2.6}, {"branch": 2, "at": "q = (1/5, 1/5, 0)", "equivalent_wavevectors": 4, "frequency_cm-1": 43, "speed_km_per_s": 4.2, "lifetime_ps": 26, "percent_of_heat": 2.4}], "heat_capacity_weighted_anharmonic_linewidth_percent_of_frequency": 2.4, "cubic_forces_at_classical_thermal_displacements_percent_of_harmonic": 14, "four_phonon_percent_of_heat_carrying_phonons_scattering": 6, "tunnelling_percent_of_conductivity": 8}, "structure": {"cell": {"a": 8.796, "b": 10.137, "c": 5.746, "beta": 115.26}, "sites": [["In", "4e", 0, 0.1039, 0.25], ["Ga", "4e", 0, 0.8022, 0.25], ["Al", "8f", 0.1332, 0.4234, 0.1808], ["O", "8f", 0.109, 0.252, 0.0839], ["O", "8f", 0.1161, 0.4431, 0.4733], ["O", "8f", 0.1305, 0.073, 0.6706]], "relaxed_in": "r²SCAN", "starting_structure": "a calculated one from the Alexandria database"}, "ground_state": {"method": "r²SCAN", "program": "dft", "energy_above_hull_meV_per_atom": 104, "magnetic_order": "none"}, "notes_on_the_results": {"notes": ["The direction of the lowest principal value lies along b.", "The conductivity would be 7% higher without four-phonon scattering, and unchanged in the relaxation-time approximation.", "Our own correction for the longest sound waves, which phono3py's mesh samples poorly, gives 17% of the conductivity.", "Tunnelling isn't calculated again for the mean values without four-phonon scattering, with one isotope of each element and in grains, but is held at 0.52 W/(m K).", "By the fitted force constants, the lowest optical mode at Γ is 55 cm⁻¹, with 75% of its kinetic energy on In and 14% on O; and the lowest mode of the waves that double the cell, at q = (1/2, 1/2, 0), is 64 cm⁻¹, with 67% of its kinetic energy on In, 15% on O and 13% on Ga.", "A separate calculation of its harmonic spectrum, by frozen waves, found no imaginary mode at its own wavevectors."]}, "run_times": {"this_property": ["Drawing of randomly displaced supercells: 2 s on 4 vCPUs (Intel Xeon).", "r²SCAN single point, 64 runs: from 8 s (80 atoms, 4 k-points) to 23 s (80 atoms, 2×2×2 k-mesh) on 16 vCPUs (AMD EPYC), summing to 16 min.", "r²SCAN single point, 10 runs: from 17 s (60 atoms, 4 k-points) to 30 s (80 atoms, 3 k-points) on 4 vCPUs (AMD EPYC), summing to 4.0 min.", "r²SCAN DFPT permittivity and Born charges with their ground state (20 atoms, 75 k-points, further k-points of its own for the field's response): 4 s on one H100 GPU.", "phono3py and FourPhonon, phonon Boltzmann transport with three-phonon scattering and randomly sampled four-phonon processes, after a fit of force constants to given forces (20 atoms, 350 three-phonon q-points): 4.9 min on 16 vCPUs (AMD EPYC).", "Together these used 6.0 vCPU-hours and 4 s of an H100."]}}